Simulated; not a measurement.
{"formula": "Sn2TaS2", "space_group": "P6_3/mmc", "property": "optical response and colour of a metal", "method": {"name": "r²SCAN+rVV10", "program": "dft", "known_error": "In our tests on 21 metals, its reflectance near 633 nm missed the measured one by 4 percentage points in the median, but by 19 to 28 in copper, TiN and AuAl₂, and in an earlier test by 38 in VN."}, "notes": ["The spectrum is that of independent particles, without local fields or spin–orbit coupling. The free electrons' damping isn't calculated, but taken as 0.1 eV. The transitions between bands are smeared by 0.1 eV, and their lifetimes, which would smooth peaks and dips, are left out.", "Local fields would change ε most for light polarised perpendicular to its layers.", "The lowest plasmon is taken as the first energy at which ε₁ rises through zero with an ε₂ under 2, or under 5 if that zero is sharp. The strongest peak of energy loss can lie far higher. Over 8 eV ε₁ often grazes zero, so the plasmon can be many eV wide, and another zero could have counted. Its energy hasn't been tested against measurement."], "structure": {"cell": {"a": 3.305, "c": 23.801}, "sites": [["Sn", "4f", "1/3", "2/3", 0.0565], ["Ta", "2c", "1/3", "2/3", 0.25], ["S", "4f", "1/3", "2/3", 0.6845]], "relaxed_in": "r²SCAN+rVV10", "starting_structure": "a calculated one from the Alexandria database"}, "values": {"unscreened_plasma_energy_of_free_electrons_eV": 4.43, "least_unscreened_plasma_energy_over_polarisations_eV": 0.71, "polarisation_of_plasmon_and_onset": "across c", "lowest_plasmon_eV": 11.14, "interband_onset_eV": null, "reflectance_percent": {"450 nm": 59, "550 nm": 60, "633 nm": 59, "650 nm": 60}, "permittivity_at_633_nm": {"ε1": -4.4, "ε2": 11}, "interband_ε2": {"0.5 eV": 67, "0.75 eV": 35, "1 eV": 40, "1.25 eV": 30, "1.5 eV": 21, "2 eV": 11, "3 eV": 12, "5 eV": 8.7}, "plasmonic_quality_−ε1/ε2_at_633_nm": 0.39, "colour_CIELAB": {"L*": 82, "a*": 0, "b*": 1, "C*": 1}, "sunlight_absorbed_by_an_opaque_piece_percent": 38, "daylight_through_a_10_nm_film_percent": 27, "width_of_hyperbolic_range_eV": 0.41, "absorption_of_a_small_sphere_in_water_um2_per_um3": {"400 to 700 nm": 17, "700 to 1350 nm": 3.4}, "mean_interband_ε2_from_800_to_2500_nm": 35}, "ground_state": {"method": "r²SCAN+rVV10", "program": "dft", "energy_above_hull_meV_per_atom": 114, "magnetic_order": "none"}, "notes_on_the_results": {"notes": ["A reflectance is a flat surface's at normal incidence, and the colour is that of its mirror reflection in daylight. They and ε are means over polarisations. The film is free-standing, and the sunlight is AM1.5G. The sphere is far smaller than the wavelength, and a value for a range is a mean over photon energy.", "The crystal is so anisotropic that the film is calculated from the whole tensor of ε, and not from its mean. The film's value is the daylight that passes through flat grains which are much wider than the wavelength, averaged over all their orientations, for unpolarised light that falls face on. A single crystal 10 nm thick would pass 21 to 33%, depending on its orientation. A film whose grains are far smaller than its thickness would pass 28%, by Bruggeman's effective medium. We haven't tested either model of the grains against a measured film, and grains of a size between them can give a value outside both.", "The free electrons' plasma energy is 4.43 eV (5.4 across c and 0.7 along c). The plasmon is given for light polarised across c, where the crystal conducts best. That polarisation's ε₁ first rises through zero at 4.84 eV, but with an ε₂ of 6.0 that is too damped to count as a plasmon. The lowest zero that is sharp, or has little loss, is the plasmon at 11.14 eV.", "Up to 8 eV, the mean ε₂ of the transitions between bands has a local peak of 13 at 2.9 eV. For light polarised across c, the ε₂ of the transitions between bands is already over 1 at 0.3 eV, the lowest energy that is looked at, so no onset is given. A clear window, in which it stays under 1 just above the plasmon, is looked for only where the plasmon lies under 5 eV.", "At 633 nm, by axis, ε is −14 + 15i across c and 14 + 4.4i along c. Depending on the polarisation, it reflects 71% across c and 35% along c, a contrast of 36 points.", "The absorption of a small sphere of it in water has no strong, clear peak between 0.5 and 5 eV, but rises to 59 μm² per μm³ by 5 eV. The sphere's plasmon needs ε₁ near −3.5 and a small ε₂.", "From 1.50 eV to 1.91 eV the crystal is hyperbolic: ε₁ is negative for one polarisation and positive for another, and in both larger in size than ε₂. The loss matters least at 1.76 eV, where ε is −22 + 15i across c and 12 + 5.6i along c. Its lower end is set by the negative ε₁, and just beyond it ε is −29 + 29i across c. Its upper end is set by the negative ε₁, and just beyond it ε is −14 + 14i across c.", "The remaining notes are on the crystal's structure and ground state.", "Spin–orbit coupling takes the ground state's density of states at the Fermi level from 0.36 to 0.44 per eV per atom."]}, "run_times": {"this_property": ["r²SCAN+rVV10 single point with independent-particle optics (10 atoms, 338 k-points, 130 bands, k·p interpolation between the k-points): 2.1 min on 4 vCPUs (AMD EPYC)."]}}